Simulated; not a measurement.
{"formula": "C6H12Cl2GeSe2", "space_group": "Cmc2_1", "property": "Seebeck coefficient against doping and temperature", "of": {"carriers": "holes"}, "method": {"name": "Boltzmann equation at a constant relaxation time, on HSE06's bands with spin–orbit coupling, as our own script fitted them to its levels and r²SCAN's", "program": "The DFT code and BoltzTraP2 26.3.1", "known_error": "In our only tests with gaps over 1 eV in r²SCAN, on three oxides and TiCoSb, whose gaps reach 2.2 eV, it fell short of all 14 measured coefficients, typically by a third. Our checks add no k-points between the lines that a note describes, so a value can occasionally be off by several times what they show, above all where many bands cross near an edge, as in a supercell."}, "notes": ["Each mass is that of one parabolic band with as many holes and the same conductivity or Seebeck coefficient.", "While one sign of carrier conducts, the coefficient depends on how the relaxation time changes with energy, and not on its length. The second set of values has scattering in proportion to the density of states, which in doped crystals missed measurements by more, nearly always falling short, and sometimes had the wrong sign.", "The highest power factor is sought among the dopings of 10¹⁷ to 10²¹ per cm³ that give the coefficient the carriers' own sign, and leave the Fermi level within 0.5 eV of the gap.", "Doping only moves the Fermi level in the static crystal's bands, which is crude at 10²¹ per cm³. Phonon drag and polarons are left out, and whether the crystal can be so doped or so heated isn't calculated.", "The remaining notes are on the crystal's structure and ground state.", "The gap in r²SCAN+rVV10 is typically 20 to 30% too narrow, by our tests."], "caution": "Some of these results are doubtful; see the notes after them.", "structure": {"cell": {"a": 8.985, "b": 11.466, "c": 10.561}, "sites": [["Ge", "4a", 0, 0.0764, -0.003], ["C", "4a", 0, 0.2236, 0.5844], ["C", "4a", 0, 0.4255, 0.2939], ["C", "8b", 0.1446, 0.3796, 0.3491], ["C", "8b", 0.1447, 0.2846, 0.6169], ["H", "4a", 0, 0.1423, 0.6398], ["H", "4a", 0, 0.1959, 0.4852], ["H", "4a", 0, 0.4017, 0.1932], ["H", "4a", 0, 0.4791, 0.7974], ["H", "8b", 0.1504, 0.2845, 0.3481], ["H", "8b", 0.1475, 0.3112, 0.716], ["H", "8b", 0.2394, 0.2274, 0.5983], ["H", "8b", 0.2389, 0.413, 0.2948], ["Se", "8b", 0.1866, 0.4297, 0.5239], ["Cl", "4a", 0, 0.0931, 0.2169], ["Cl", "4a", 0, 0.2727, 0.9522]], "relaxed_in": "r²SCAN+rVV10", "starting_structure": "a measured one from the Crystallography Open Database"}, "values": {"net_doping_per_cm3": [1e+18, 1e+19, 1e+20, 1e+21], "seebeck_coefficient_microvolt_per_K": {"300 K": [668, 469, 271, 71], "600 K": [711, 512, 313, 104], "900 K": [730, 532, 332, 124]}, "seebeck_coefficient_with_scattering_by_density_of_states_microvolt_per_K": {"300 K": [676, 478, 284, 103], "600 K": [742, 544, 345, 137], "900 K": [764, 565, 366, 155]}, "seebeck_coefficient_by_axis_microvolt_per_K": {"a": {"300 K": [668, 470, 272, 71], "600 K": [711, 513, 313, 104], "900 K": [731, 532, 333, 124]}, "b": {"300 K": [null, null, null, null], "600 K": [null, null, null, null], "900 K": [null, null, null, null]}, "c": {"300 K": [null, null, null, null], "600 K": [null, null, null, null], "900 K": [null, null, null, null]}}, "conductivity_over_relaxation_time_1e18_per_ohm_m_s": {"300 K": [0.048, 0.48, 4.8, 47], "600 K": [0.047, 0.47, 4.7, 46], "900 K": [0.046, 0.46, 4.6, 44]}, "conductivity_over_relaxation_time_by_axis_1e18_per_ohm_m_s": {"a": {"300 K": [0.14, 1.4, 14, 140], "600 K": [0.14, 1.4, 14, 140], "900 K": [0.14, 1.4, 14, 130]}, "b": {"300 K": [null, null, null, null], "600 K": [null, null, null, null], "900 K": [null, null, null, null]}, "c": {"300 K": [null, null, null, null], "600 K": [null, null, null, null], "900 K": [null, null, null, null]}}, "fermi_level_below_the_valence_band_top_eV": {"300 K": [-0.14, -0.08, -0.02, 0.09], "600 K": [-0.32, -0.21, -0.08, 0.09], "900 K": [-0.52, -0.34, -0.15, 0.08]}, "conductivity_mass_in_electron_masses": {"300 K": [0.58, 0.58, 0.58, 0.59], "600 K": [0.6, 0.6, 0.6, 0.61], "900 K": [0.61, 0.61, 0.61, 0.64]}, "seebeck_mass_in_electron_masses": {"300 K": [3.9, 3.8, 3.8, 2.4], "600 K": [2.7, 2.7, 2.6, 1.9], "900 K": [2.1, 2.1, 2.0, 1.6]}, "highest_power_factor_over_relaxation_time_1e10_W_per_m_K2_s": {"300 K": 45, "600 K": 68, "900 K": 81}, "doping_at_that_power_factor_per_cm3": {"300 K": 3e+20, "600 K": 4e+20, "900 K": 5e+20}, "seebeck_coefficient_at_that_power_factor_microvolt_per_K": {"300 K": 173, "600 K": 184, "900 K": 189}, "gap_of_these_bands_eV": 3.27}, "ground_state": {"method": "r²SCAN+rVV10", "program": "dft", "energy_above_hull_meV_per_atom": 98, "magnetic_order": "none"}, "notes_on_the_results": {"notes": ["The bands are r²SCAN's, corrected by a fit to HSE06's own levels at 35 k-points. Near the edges the fit misses a point that is left out of it by about 2 meV, on average.", "The bands have a gap of 3.27 eV, against a gap of 2.70 eV in r²SCAN with spin–orbit coupling.", "Within 0.3 eV of their top, the valence bands have maxima at the zone-boundary point k = (0.5, 0.5, 0) (one valley). Here k is in the reciprocal axes of the conventional cell. Valleys with a barrier of under 15 meV between them count as one. Where two bands cross, the interpolation can make the crossing look like a valley.", "The sums count the calculated bands' states within 1.2 eV of the band edges, with BoltzTraP2's limit on the Fermi function's argument (fd._FD_XMAX) set to 60. For the second set, our script finds the mean squared velocity at each energy in bins of 0.005 meV, on up to eight randomly shifted k-meshes.", "BoltzTraP2 interpolated the bands from 529 k-points that symmetry leaves distinct, and misses further points near the edges by about 1 meV. The crystal's lattice planes lie up to 10.6 Å apart, so each k-point near a band edge was put on a line of 12 across the zone, at right angles to those planes. As a check, the sums were repeated with lines of half as many, and with a Fourier series that is smoother from one line to the next, each time with other random shifts. That changes the given tables of Seebeck coefficients and conductivities by 2% or less, with a coefficient's size taken as at least 86 μV/K and at most 500. Any that it changes by over 5%, or doesn't give, is null, as is an axis's coefficient wherever its conductivity is. So is any mass or power factor that rests on one, or itself changes by over 10%, or whose best doping isn't settled. The values along an axis are null wherever it conducts under 2% as well as the best, since the fit's errors of a few meV can exceed the bands' own dispersion along it.", "The values without an axis are for grains of all orientations side by side. It can conduct under 5% as well along b and along c as it does at best, so the coefficient there is of little use."]}, "run_times": {"this_property": ["r²SCAN single point (46 atoms, 24 k-points): 29 s on 4 vCPUs (AMD EPYC).", "r²SCAN single point (46 atoms, 96 k-points): 24 s on 16 vCPUs (AMD EPYC).", "r²SCAN single point with band energies, 3 runs (46 atoms, 24 k-points): from 18 s (bands at 9 k-points) to 25 s (bands at 43 k-points) on 16 vCPUs (AMD EPYC), summing to 62 s.", "r²SCAN+SOC single point with band energies, 9 runs (46 atoms, 24 k-points): from 52 s (bands at 5 k-points) to 3.5 min (bands at 64 k-points) on 16 vCPUs, summing to 17 min.", "Gaussian-process model of a hybrid's correction to the bands, 3 runs: 3 to 4 s each on 4 vCPUs (Intel Xeon), summing to 10 s.", "HSE06+SOC single point with band energies, 4 runs (46 atoms, 8 k-points, light settings): from 3.0 min (bands at 6 k-points) to 7.8 min (bands at 9 k-points) on 32 vCPUs (Intel Xeon), summing to 21 min.", "r²SCAN+SOC single point with band energies, 3 runs (46 atoms, 24 k-points, bands at 54 k-points): 1.9 to 3.9 min each on 16 vCPUs (Intel Xeon), summing to 9.5 min.", "BoltzTraP2, band interpolation and Boltzmann transport, 3 runs (46 atoms, 16 bands): from 14 s to 15 s (both of those: 529 irreducible k-points) on 4 vCPUs (AMD EPYC), summing to 43 s.", "BoltzTraP2, band interpolation and search for valleys (46 atoms, 16 bands, 373 irreducible k-points): 3 s on 4 vCPUs (AMD EPYC).", "Together these used 19 vCPU-hours."]}}